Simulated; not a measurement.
{"film": "amorphous Ga–Zn oxide (Ga:Zn = 5:1)", "defect": "one H in an oxygen vacancy", "method": "Plane-wave PAW DFT in VASP 6.6.1, with the potentials In_d, Ga_d_GW, Zn, O and H, at 450 eV, in a periodic amorphous cell of about 72 metal atoms, made self-consistent at the one k-point (¼, ¼, ¼). Each run begins with a rough one in PBEsol, which in a charged cell gives a BRMIX warning, as it starts from neutral atoms. Every run is a single point at a structure that r²SCAN relaxed in our DFT code, in a cell that a learned potential had quenched. A defect's structure is a minimum from a search about one site. It needn't be the lowest there, nor its charge the stable one. The cell has one defect for about 100 O, and a uniform background cancels any charge. Its O are matched to the perfect film's by the least movement, which also names any vacant site, and a distance from the defect is from the nearest of that site and its H. r²SCAN and LAK are meta-GGAs, and HSE06 is a screened hybrid. A quadrupole coupling, as NMR sees it, is C_Q = eQV_zz/h, where V_zz is the largest principal value in size of the electric field gradient at the nucleus, with the atoms at rest and no spin. η is that tensor's asymmetry, from 0 to 1, and near 1 the sign of C_Q means little. Q is 2.85783 for ²H, −25.58 for ¹⁷O, 772 for ¹¹⁵In, 107 for ⁷¹Ga and 122 for ⁶⁷Zn, in mb (Pyykkö, Mol. Phys. 116, 1328, 2018), the last good to 8%. The cores are frozen, so their polarisation is left out. The atoms described are any H, any hydroxyl's O, the nearest metal to any H on metal and, where electrons are trapped, the nearby metal or pair of metals whose spheres gain most s electrons in r²SCAN. Beside an H, those must also match the metals that hold the electrons in our DFT code. If that leaves no O or no metal, the most changed one is added, which is that within 4 Å whose 1s level the defect moves most, up or down. In, Ga and Zn count as bonded to O within 2.65, 2.35 and 2.5 Å, and to H within 2.45, 2.2 and 2.25, and H to O within 1.3.", "film's_making": "The film is modelled by 8 cubic, periodic and stoichiometric cells of 174 atoms, with no surface and no hydrogen of their own. A learned potential cooled each from a melt, at 10 K/ps from 1,900 to 700 K, at no pressure. r²SCAN relaxed the cells to zero pressure, though a cube keeps a shear stress of about 1 GPa, and aged them: it put a vacancy (neutral, and +2) or a proton at each O, or a hydride beside each metal atom, relaxed, undid that and relaxed again, and kept any form that was over 0.04 eV lower with no O–O or metal–metal bond. A wider search can still find lower ones. A sputtered or ALD film isn't made so, and its structure may differ.", "known_errors": "Against PySCF's r²SCAN with all electrons in 11 small molecules, the gradients at In, Ga and Zn were on average 10 to 12% too small with the usual potentials, and 2 to 4% with semicore ones, which free the next s and p shells. With either they were about 4% too small at O, and 3% too large at H. In four cells of amorphous InGaZnO₄, semicore potentials raised In's by 10%, Ga's by 9% and Zn's by 4%. No value here is corrected for that. In five defects' cells with the usual potentials, a cutoff of 600 eV or four k-points moved an element's in r²SCAN by under 1% on average. No larger cell was tried, and no second code has repeated a film.", "lab_check": "Against seven measured couplings of Zn, Ga and O in crystalline oxides and hydroxides, r²SCAN's median miss was 20%, which misses our bar of 15%, LAK's 20% and HSE06's 18%. r²SCAN's were 20 to 26% too small at three Ga, 43% at the one Zn, and up to 17% too large at three O. With semicore potentials, which we tried afterwards, its median miss was 18%. We found none at In or H, or in a film.", "series": "Quadrupole couplings: single H atoms in oxygen vacancies in amorphous Ga–Zn oxide (Ga:Zn = 5:1)", "cell": {"name": "cell 5, site 72", "atoms_with_no_defect": "Ga60 Zn12 O102", "side_Å": 12.83, "film's_density_g/cm³": 5.2}, "charge": "−1", "hydrogen_is": "H on metal", "metals_about_the_vacant_site_in_the_perfect_film": "Ga3", "atoms_within_4_Å_of_the_defect_or_described_below,_by_their_numbers_in_this_cell,_xyz_in_Å": "the vacant site: -0.29 0.78 -1.13; H 173: 0.00 0.00 0.00; Ga 39: 1.44 0.28 -0.46; Ga 25: -0.52 0.46 -2.86; Ga 53: -1.41 2.11 -1.45; O 76: -0.14 -1.27 -2.56; O 135: 2.40 -0.55 0.86; Ga 48: 1.22 -0.99 2.20; O 152: 1.91 2.15 -0.34; O 142: -2.37 -0.75 1.45; O 126: 0.30 -2.43 1.55; O 158: -3.14 1.50 -1.17; O 83: -0.05 0.09 2.96; O 149: 2.45 -0.12 -1.95; O 116: -1.30 3.55 -0.23; Ga 15: -1.54 -2.36 1.30; O 109: 0.84 1.19 -4.07; O 130: -1.35 3.30 -2.94; O 165: -2.02 0.64 -4.01; O 75: 0.17 2.70 2.09; Ga 7: -1.89 0.47 2.88; Zn 64: -3.49 0.55 0.46; Ga 30: 2.50 0.99 -3.38; O 143: -2.67 1.82 1.83; Ga 32: 1.49 3.29 1.04; O 136: -2.11 -3.22 -0.22; Ga 10: -1.57 3.24 1.62", "about_this_form": ["Its H is bonded as at charge +1, and metals nearby trap the two further electrons. Except in Ga-rich films with no In, such forms nearly always lie over their site's form at +1 in HSE06, even with the Fermi level at the conduction edge."], "nuclei": [{"nucleus": "²H of atom 173", "is": "an H on metal", "neighbours_(and_how_many_O_each_metal_has)": "Ga at 1.54 Å (3 O); nearest O at 2.61 and 2.86 Å", "C_Q_MHz": {"r²SCAN": 0.079, "LAK": 0.083, "HSE06": 0.08}, "η": {"r²SCAN": 0.08, "LAK": 0.09, "HSE06": 0.07}}, {"nucleus": "¹⁷O of atom 135", "is": "the most changed O within 4 Å", "neighbours_(and_how_many_O_each_metal_has)": "Ga at 1.84 Å (4 O), Ga at 1.84 Å (3 O), Zn at 1.89 Å (4 O)", "from_the_defect_Å": 2.61, "in_the_perfect_film": "Ga at 1.81 Å (4 O), Ga at 1.84 Å (4 O), Zn at 1.98 Å (4 O)", "moved_from_there_Å": 0.41, "in_the_perfect_film_in_r²SCAN": {"C_Q_MHz": 6.07, "η": 0.02}, "C_Q_MHz": {"r²SCAN": 4.38, "LAK": 4.01, "HSE06": 4.59}, "η": {"r²SCAN": 0.6, "LAK": 0.62, "HSE06": 0.58}}, {"nucleus": "⁷¹Ga of atom 39", "is": "the nearest metal to an H on metal", "neighbours": "O at 1.84, 1.84 and 1.94 Å; H at 1.54 Å; nearest metal Ga at 2.96 Å", "from_the_defect_Å": 1.54, "in_the_perfect_film": "O at 1.81, 1.84, 1.84 and 1.87 Å; nearest metal Ga at 2.99 Å", "moved_from_there_Å": 0.34, "in_the_perfect_film_in_r²SCAN": {"C_Q_MHz": -15.5, "η": 0.61}, "C_Q_MHz": {"r²SCAN": -32.1, "LAK": -32.1, "HSE06": -33.0}, "η": {"r²SCAN": 0.66, "LAK": 0.64, "HSE06": 0.65}}, {"nucleus": "⁷¹Ga of atom 53", "is": "a metal with a share of the trapped electrons", "neighbours": "O at 1.86, 1.89 and 1.90 Å; nearest metal Ga at 2.35 Å", "from_the_defect_Å": 1.77, "in_the_perfect_film": "O at 1.81, 1.82, 1.84 and 1.88 Å; nearest metal Ga at 2.93 Å", "moved_from_there_Å": 0.36, "s_electrons_gained_in_r²SCAN": 0.12, "in_the_perfect_film_in_r²SCAN": {"C_Q_MHz": 16.9, "η": 0.5}, "C_Q_MHz": {"r²SCAN": -24.9, "LAK": -26.1, "HSE06": -26.0}, "η": {"r²SCAN": 0.94, "LAK": 0.89, "HSE06": 0.92}}, {"nucleus": "⁷¹Ga of atom 25", "is": "a metal with a share of the trapped electrons", "neighbours": "O at 1.80, 1.90 and 1.96 Å; nearest metal Ga at 2.35 Å", "from_the_defect_Å": 1.77, "in_the_perfect_film": "O at 1.78, 1.85, 1.90 and 1.90 Å; nearest metal Ga at 2.93 Å", "moved_from_there_Å": 0.3, "s_electrons_gained_in_r²SCAN": 0.11, "in_the_perfect_film_in_r²SCAN": {"C_Q_MHz": -15.5, "η": 0.42}, "C_Q_MHz": {"r²SCAN": -27.5, "LAK": -28.3, "HSE06": -28.7}, "η": {"r²SCAN": 0.58, "LAK": 0.59, "HSE06": 0.59}}], "other_atoms_within_4_Å": {"columns": "the atom (and its neighbours), its distance from the defect in Å, C_Q in MHz in the perfect film in r²SCAN, the same here in r²SCAN, LAK and HSE06, and η here in r²SCAN", "rows": ["O 76 (Ga2) 2.50 5.11 -5.27 -4.86 -5.51 0.77", "Ga 48 (4 O) 2.70 13.3 19.5 19.5 20.1 0.05", "O 152 (Ga3) 2.71 4.94 5.22 4.85 5.42 0.27", "O 142 (Ga2Zn) 2.87 5.23 5.20 4.88 5.34 0.64", "O 126 (Ga3) 2.90 6.28 6.27 5.85 6.48 0.46", "O 158 (Ga2Zn) 2.94 5.68 5.61 5.20 5.80 0.30", "O 83 (Ga3) 2.96 5.70 5.37 4.97 5.57 0.48", "O 149 (Ga2Zn) 3.00 5.57 5.75 5.42 5.94 0.53", "O 116 (Ga3) 3.08 5.29 5.41 5.07 5.59 0.29", "Ga 15 (4 O) 3.10 -7.0 -10.4 -10.4 -10.9 0.85", "O 109 (Ga3) 3.17 6.11 5.34 4.99 5.49 0.26", "O 130 (Ga2Zn) 3.28 4.76 4.25 4.08 4.38 0.45", "O 165 (Ga3) 3.36 5.79 5.55 5.29 5.69 0.45", "O 75 (Ga3) 3.42 4.51 5.81 5.44 5.99 0.20", "Ga 7 (5 O, was 4 O) 3.47 -11.2 -8.8 -8.9 -9.2 0.71", "Zn 64 (4 O, was 5 O) 3.56 20.9 -22.3 -22.6 -23.1 0.90", "Ga 30 (4 O) 3.59 -7.8 9.6 9.6 10.1 0.60", "O 143 (Ga2Zn) 3.71 5.53 5.11 4.81 5.28 0.71", "Ga 32 (4 O) 3.76 -16.2 19.6 19.6 20.1 0.55", "O 136 (Ga2Zn) 3.86 4.86 5.06 -4.72 5.22 0.96", "Ga 10 (4 O, was 5 O) 3.91 -23.5 -22.5 -22.5 -23.5 0.24"]}, "run_times": ["r²SCAN ground state, with core levels and field gradients, in VASP, 2 runs (174 atoms): 496 to 635 s each on 16 vCPUs (AMD EPYC, Intel Xeon).", "LAK ground state, with core levels and field gradients, in VASP (174 atoms): 567 s on 16 vCPUs (Intel Xeon).", "HSE06 ground state, with core levels and field gradients, in VASP (174 atoms): 4,086 s on 16 vCPUs (AMD EPYC)."]}